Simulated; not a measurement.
{"formula": "Ba2Pd(OH)6", "space_group": "P2_1/c", "property": "electric field gradients and quadrupole couplings", "method": {"name": "r²SCAN", "program": "dft", "known_error": "In our tests on 74 crystals, 83 quadrupole couplings of various elements lay typically 10% from the measured ones, and within 25% four times in five, though small ones can be far off."}, "notes": ["The gradients are for atoms at rest. Vzz is the tensor's principal value of largest size. A coupling is the size of eQVzz/h, for the isotope's tabulated quadrupole moment Q (Stone, IAEA, INDC(NDS)-0833, 2021). A site's number counts its element's sites in the structure's order.", "Our tests had no ²H. Where water or a CH₃, NH₃ or NH₄ group turns, a measured coupling is an average, and can be far smaller.", "The remaining notes are on the crystal's structure and ground state.", "In our tests on compounds of Rh, Ir, Pd, Pt or Au with oxygen or a halogen, the gap in r²SCAN was typically 30 to 50% narrower than HSE06's, which may itself be too wide."], "caution": "Some of these results are doubtful; see the notes after them.", "values": {"sites": {"Ba": {"Vzz_1e21_V_per_m2": -6.96, "asymmetry": 0.43, "isotope": "137Ba", "quadrupole_coupling_size_MHz": 39.7, "highest_NQR_line_MHz": 20.5}, "Pd": {"Vzz_1e21_V_per_m2": null}, "O1": {"Vzz_1e21_V_per_m2": -9.79, "asymmetry": 0.81, "Vzz_axis": "at 90° to the line to its nearest atom, an H", "isotope": "17O", "quadrupole_coupling_size_MHz": 6.06, "highest_NQR_line_MHz": 1.65}, "O2": {"Vzz_1e21_V_per_m2": -9.94, "asymmetry": 0.88, "Vzz_axis": "at 89° to the line to its nearest atom, an H", "isotope": "17O", "quadrupole_coupling_size_MHz": 6.16, "highest_NQR_line_MHz": 1.66}, "O3": {"Vzz_1e21_V_per_m2": 12.8, "asymmetry": 0.01, "Vzz_axis": "towards a neighbouring H", "isotope": "17O", "quadrupole_coupling_size_MHz": 7.94, "highest_NQR_line_MHz": 2.38}, "H1": {"Vzz_1e21_V_per_m2": 3.08, "asymmetry": 0.06, "isotope": "2H", "quadrupole_coupling_size_MHz": 0.213, "highest_NQR_line_MHz": 0.163}, "H2": {"Vzz_1e21_V_per_m2": 3.21, "asymmetry": 0.04, "isotope": "2H", "quadrupole_coupling_size_MHz": 0.222, "highest_NQR_line_MHz": 0.168}, "H3": {"Vzz_1e21_V_per_m2": 4.31, "asymmetry": 0.03, "isotope": "2H", "quadrupole_coupling_size_MHz": 0.298, "highest_NQR_line_MHz": 0.226}}}, "structure": {"cell": {"a": 6.047, "b": 6.647, "c": 9.95, "beta": 123.28}, "sites": [["Ba", "4e", 0.2942, 0.072, 0.752], ["Pd", "2a", 0, 0, 0], ["O", "4e", 0.1369, 0.0359, 0.2362], ["O", "4e", 0.1763, 0.7263, 0.0384], ["O", "4e", 0.5082, 0.7381, 0.931], ["H", "4e", 0.2639, 0.5731, 0.7988], ["H", "4e", 0.2714, 0.7288, 0.9836], ["H", "4e", 0.3655, 0.1495, 0.4842]], "relaxed_in": "r²SCAN", "starting_structure": "a guess, made by putting other elements into another crystal's structure, and relaxing or resizing it with learned potentials"}, "ground_state": {"method": "r²SCAN", "program": "dft", "energy_above_hull_meV_per_atom": 0, "magnetic_order": "none"}, "notes_on_the_results": {"notes": ["In 10²¹ V/m², Vzz comes out as −15.8 (asymmetry 0.14) at Pd. That isn't given as a value, since it's what is left of large parts that cancel, on which our codes have disagreed.", "By Löwdin's projections, O1's p orbital along the axis of Vzz holds 1.84 electrons, and the two across it 1.60 each on average; O2's p orbital along the axis of Vzz holds 1.84 electrons, and the two across it 1.59 each on average; O3's p orbital along the axis of Vzz holds 1.47 electrons, and the two across it 1.79 each on average. These counts move charge from anions to cations, so they compare only between sites with like neighbours, and to about 0.03 electron. In our tests such counts followed large changes of a gradient, but not always those of about 10%.", "Where the asymmetry is near 1, Vzz's sign and axis say little."]}, "run_times": {"this_property": ["r²SCAN single point with electric field gradients (30 atoms, 120 k-points): 9 s on 16 vCPUs (Intel Xeon).", "r²SCAN single point (30 atoms, 120 k-points): 15 s on 16 vCPUs (AMD EPYC).", "Together these used 6.4 vCPU-minutes."]}}